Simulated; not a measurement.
{"formula": "TbB4", "space_group": "P4/mbm", "property": "the elastic constants, and the bulk, shear and Young's moduli", "method": {"name": "small strains, starting from the crystal as relaxed in rVV10", "program": "VASP 6.6.1", "run_in": "rVV10", "as_run": ["VASP strained the relaxed crystal, in rVV10."], "in_general": "The cell is strained slightly along each independent direction, its atoms are relaxed, and the elastic constants are read from the stresses, in the ground state's own method and magnetic order. The moduli are Hill's means for a dense polycrystal at 0 K. They say how a perfect crystal gives at first, and nothing of when it yields or breaks. Our DFT code, VASP or ABINIT gives the forces and stresses, and our own scripts fit the constants to them. Outside our DFT code they also relax the atoms, and they correct VASP's stress for its cutoff.", "caveats": ["Our PAW files hold the 4f electrons of Tb in the core, as those of a trivalent ion, so its 4f moments and levels are left out unless a method treats that shell by name."]}, "notes": ["VASP strained the relaxed crystal, in rVV10."], "values": {"bulk_modulus_in_GPa": 179, "shear_modulus_in_GPa": 143, "Young's_modulus_in_GPa": 339}, "structure": {"cell": {"a": 7.127, "c": 4.047}, "sites": [["Tb", "4g", 0.1813, 0.6813, 0], ["B", "4e", 0, 0, 0.2034], ["B", "4h", 0.4126, 0.9126, 0.5], ["B", "8j", 0.0386, 0.1756, 0.5]], "relaxed_in": "rVV10", "starting_structure": "a measured one from the Crystallography Open Database"}, "notes_on_the_results": {"notes": ["Elastic constants in GPa (atoms relaxed under strains of about 2%, x along a and y in the plane of a and b): C₁₁ = 439, C₁₂ = 78.3, C₁₃ = 39.4, C₃₃ = 425, C₄₄ = 112, C₆₆ = 133.", "A polycrystal, by Hill's mean: bulk modulus 179 GPa, shear modulus 143 GPa, Young's modulus 339 GPa, Poisson's ratio 0.18."]}, "run_times": {"this_calculation": ["The learned potential PET-OMat, finite-difference Hessian to precondition DFT's relaxation, 4 runs (20 atoms): 12 to 13 s each on 4 vCPUs (AMD EPYC), summing to 49 s.", "VASP, rVV10 relaxation in a fixed cell for the elastic constants, 4 runs (20 atoms, 896 k-points): from 8.6 min to 9.3 min (both of those: 3 steps) on 32 vCPUs (AMD EPYC), summing to 35 min.", "Together these used 19 vCPU-hours."]}}